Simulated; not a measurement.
{"formula": "Ba2Mn2NpN6", "space_group": "R-3m", "property": "band gap", "method": {"name": "HSE06, without phonons or spin–orbit coupling", "program": "dft", "known_error": "We have no test on such magnets, and in our tests on four magnetic dioxides of actinides HSE06 missed the measured gap by 0.3 eV on average."}, "notes": ["Whether the gap is direct is judged in the zone of the magnetic cell, which is twice as large as the crystal's primitive cell and folds its bands.", "HSE06 can hold up moments and open a false gap in a compound that is really a metal, as many with one d electron or a mixed valence are.", "HSE06 with spin–orbit coupling isn't set up here for magnets.", "Spin–orbit coupling, which is left out, splits a partly filled f shell, and may change this gap markedly.", "The remaining notes are on the crystal's structure and ground state.", "A partly filled 5f shell has several states in r²SCAN, and a calculation can end in one that is up to 0.1 eV per atom above the lowest, with another gap and another ranking of the magnetic orders. In our tests, r²SCAN's volumes for metals with moments on uranium, plutonium or americium ran from 6% too small to 15% too large.", "The ground state's moments on neptunium are the spins alone, without the orbital moments that spin–orbit coupling brings. The real moments on neptunium, and their order, may be quite different, and in many such metals they vanish.", "DFT can miss strong correlation in the 5f bands of neptunium, so the real states at the Fermi level may be quite different.", "r²SCAN can give a metal moments that are too large, or that the real one lacks, and can choose the wrong order."], "caution": "The crystal's structure or ground state is in some doubt; see the notes after the results.", "structure": {"cell": {"a": 5.965, "c": 16.879}, "sites": [["Ba", "6c", 0, 0, 0.2297], ["Mn", "6c", 0, 0, 0.4309], ["Np", "3a", 0, 0, 0], ["N", "18h", 0.162, 0.838, 0.5909]], "relaxed_in": "r²SCAN", "starting_structure": "a calculated one from the Alexandria database"}, "values": {"band_gap_eV": 0.11, "gap_type": "indirect", "least_direct_gap_eV": 0.51, "band_gap_with_spin_orbit_eV": null}, "ground_state": {"method": "r²SCAN", "program": "dft", "energy_above_hull_meV_per_atom": 40, "band_gap_eV": 0.0, "band_gap_with_spin_orbit_eV": 0.0, "magnetic_order": "antiferromagnetic"}, "notes_on_the_results": {"notes": ["The remaining notes are on the crystal's structure and ground state.", "Without a U, r²SCAN may turn an insulating nitride with moments into a metal: in our tests HSE06 opened a gap of over 0.3 eV in 12 of 40 such metals."]}, "run_times": {"this_property": ["HSE06 single point with band energies, 2 runs (22 atoms, 49 k-points, spin-polarised): 14 min (bands at 6 k-points) and 15 min (bands at 4 k-points) on 16 vCPUs (Intel Xeon).", "HSE06 single point with band energies (22 atoms, 49 k-points, bands at 4 k-points, spin-polarised): 7.1 min on 32 vCPUs (Intel Xeon).", "PBEsol+U single point, 7 runs (22 atoms, 16 k-points, spin-polarised): 21 s to 3.4 min each on 4 vCPUs (Intel Xeon), summing to 10 min.", "PBEsol+U search for the lowest filling of the orbitals (22 atoms, 16 k-points, spin-polarised, light settings): 58 s on 4 vCPUs (Intel Xeon).", "Together these used 12 vCPU-hours."]}}